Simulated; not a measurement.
{"material": "amorphous Si₂N₂O", "defect": "H in place of N", "method": "These results are calculated by density functional theory, in the hybrid HSE06 unless a key names another functional. The film is modelled by 6 periodic cells, with no surface, which were chosen from 32 for a low energy, a wide gap and few dangling bonds. First the learned potential PET-MAD-S 1.6 quenched 1 from the melt at about 60 K/ps, with springs to keep hot anions from pairing; learned NEP potentials quenched 5 from the melt at about 4 K/ps and a chosen density, with springs against gas molecules, and the learned PET-MAD-S 1.6 annealed those. r²SCAN then aged each by keeping whichever of over 100 local disturbances lowered it, and r²SCAN+rVV10 relaxed it to zero stress. Plain r²SCAN then relaxed its atoms once more. Each site is a random N atom of a cell. The film only relaxes about the defect, and isn't melted or annealed with it, so an impurity that was there during growth may be bonded otherwise. Our plane-wave PAW DFT code relaxed each charge at fixed volume and spin, first in r²SCAN (500 eV) from distorted starts and from the neighbouring charges' structures, and then in HSE06 (450 eV) from the best of those, at the k-point (¼, ¼, ¼), with Γ too for the band edges. Spin–orbit coupling and zero-point motion are left out. Charged cells have Kumagai and Oba's correction, and vertical levels that of Gake et al., both in our own code, with the film's dielectric constants from perturbation theory in r²SCAN, at Γ in one to three of its cells.", "known_error": "In our tests, mostly on vacancies, H and main-group guests in oxides and nitrides, a site's thermodynamic level in HSE06 moved by 0.05 eV in VASP at the same structures (root mean square), by 0.2 in a cell four times as large, and by 0.2 with 60% more starts, which moved a mean of six sites by 0.1. Most hardly moved, and a few by 1 eV or more. Those starts moved HSE06's vertical levels by 0.4 eV, and formation energies in both HSE06 and r²SCAN by 0.2, apart from two sites in Si₃N₄. Where we compared them, HSE06's gaps of such cells lay from about 1.5 eV under measured ones (SiO₂ and AlN) to about 1 over (Nb₂O₅), so whether a level near an edge is in a real film's gap isn't settled.", "check_against_measurements": "We found no measured level of an identified defect in an amorphous nitride. In HSE06, eleven vertical levels in amorphous oxides were 0.9 eV from measured absorption, photoemission and detrapping energies (root mean square), which misses our bar of 0.6, though an absorption also has the attraction that these leave out. The error in a change was 1.2 eV, against 2.1 for predicting none. HSE06's thermodynamic levels in two silicate glasses failed against redox potentials in melts: under 80% of pairs were in order, and changes were worse than predicting none. A melt compensates each charge and these cells don't, and the errors follow the defect's charge, by about 1 eV for each unit.", "warnings": ["Some of these results are doubtful; see the notes after them."], "definitions": "A level is the Fermi level at which two relaxed charges are equal in energy, whatever barrier lies between them. A vertical level keeps the atoms of its first charge, and has no attraction between electron and hole. Each method's edges are its own highest filled and lowest empty levels of the same cell with nothing added. They can be tail states, and they and the film's own traps can lie on the miscoordinated atoms that a fast quench leaves. U is the level at which a charge gains an electron less that at which it loses one. It is given only at sites where every carrier is on or beside the defect, so its mean needn't be the difference of the mean levels. A carrier counts as spread if under about half of it lies in a sphere of 15 atoms' volume. So small a cell can't hold a shallow, hydrogen-like state. A state with no unpaired electron is spin-restricted. Each method has its own state of each charge, which is the lowest that it found, except that one with a spread carrier has to be 0.7 eV lower to count, and one with a carrier trapped elsewhere 0.5 eV. Charges that weren't tried can be lower, as the film itself can trap further carriers. A bond is any contact within 0.45 Å of the covalent radii's sum that no third atom bridges at over 80°. Formation energies have the Fermi level at the method's own valence edge, and exchange atoms with H₂ molecules and N₂ molecules. They leave out what the glass itself gained, where undoing the defect shows a gain. An atom's spin or share is that in its Voronoi cell.", "charges_tried": ["+2", "+1", "0", "−1"], "site": "4 of 6", "place_angstrom": [1.11, 5.06, 3.79], "bonds_of_the_N_that_was_there_in_r2scan": "Si at 1.72, Si at 1.77, Si at 1.91 Å", "the_host_cells_atoms_by_number_of_bonds_in_r2scan": {"N": {"2": 1, "3": 42, "4": 1}, "O": {"2": 21, "3": 1}, "Si": {"4": 43, "5": 1}}, "structure_before_relaxing_made_from_the_r2scan_host": {"lattice_angstrom": [[10.914, -0.054, 0.13], [-0.053, 10.966, 0.241], [0.13, 0.241, 10.804]], "positions_angstrom": {"N1": [7.07, 7.89, 7.65], "N2": [8.35, 8.56, 3.06], "N3": [9.15, 5.31, 3.82], "N4": [4.66, 2.95, 1.29], "N5": [0.16, 7.31, 9.92], "N6": [0.18, 7.77, 3.77], "N7": [9.4, 1.36, 2.13], "N8": [4.72, 7.59, 9.45], "N9": [7.15, 4.11, 5.3], "N10": [1.96, 6.48, 0.44], "N11": [10.13, 6.5, 1.86], "N12": [2.48, 6.41, 8.42], "N13": [0.32, 10.53, 9.38], "N14": [7.04, 9.57, 5.29], "N15": [10.69, 0.41, 7.08], "N16": [4.58, 2.88, 9.33], "N17": [0.65, 8.8, 1.21], "N18": [4.57, 0.67, 7.57], "N19": [6.7, 1.43, 5.86], "N20": [6.26, 9.37, 9.93], "N21": [10.74, 10.15, 3.73], "N22": [9.74, 8.45, 8.15], "N23": [2.72, 9.41, 2.91], "N24": [6.81, 4.29, 10.28], "N25": [9.08, 0.67, 4.9], "N26": [0.22, 2.04, 4.36], "N27": [8.83, 8.58, 10.92], "N28": [4.14, 2.86, 6.56], "N29": [2.09, 1.67, 8.58], "N30": [4.63, 4.91, 4.65], "N31": [6.81, 4.12, 2.55], "N32": [9.22, 5.74, 6.67], "N33": [9.28, 2.9, 6.58], "N34": [4.42, 7.42, 1.33], "N35": [1.86, 0.17, 0.3], "N36": [9.03, 4.03, 0.93], "N37": [4.16, 11.0, 5.42], "N38": [3.83, 0.69, 2.48], "N39": [4.1, 5.25, 10.42], "N40": [7.07, 0.14, 3.15], "N41": [5.15, 9.08, 3.41], "N42": [2.75, 3.19, 3.56], "N43": [4.99, 5.14, 7.8], "O44": [4.12, 9.87, 0.55], "O45": [9.26, 8.27, 5.68], "O46": [2.71, 5.19, 6.16], "O47": [7.08, 1.91, 0.96], "O48": [8.5, 10.62, 9.13], "O49": [2.2, 10.32, 7.25], "O50": [0.53, 4.55, 7.42], "O51": [0.39, 3.21, 2.02], "O52": [0.66, 7.03, 6.59], "O53": [3.16, 6.91, 3.8], "O54": [2.4, 3.08, 10.89], "O55": [7.64, 10.5, 0.95], "O56": [7.62, 6.35, 1.67], "O57": [9.33, 3.99, 8.99], "O58": [6.92, 3.19, 7.84], "O59": [5.27, 2.46, 3.88], "O60": [7.24, 6.82, 5.12], "O61": [8.61, 6.26, 9.69], "O62": [4.64, 9.01, 7.33], "O63": [10.91, 2.27, 10.65], "O64": [2.31, 8.95, 9.78], "O65": [3.49, 5.1, 2.18], "Si66": [10.14, 1.57, 5.9], "Si67": [4.92, 8.69, 10.79], "Si68": [10.18, 0.81, 3.57], "Si69": [3.12, 10.66, 1.51], "Si70": [9.83, 4.28, 7.47], "Si71": [10.1, 2.67, 1.21], "Si72": [4.06, 10.4, 3.85], "Si73": [8.49, 4.71, 10.17], "Si74": [4.24, 4.56, 6.29], "Si75": [7.34, 8.14, 6.09], "Si76": [5.95, 3.99, 4.05], "Si77": [0.45, 7.12, 0.78], "Si78": [3.76, 2.05, 8.1], "Si79": [3.02, 5.13, 3.75], "Si80": [7.46, 0.29, 4.84], "Si81": [9.49, 7.61, 9.65], "Si82": [1.08, 3.31, 3.5], "Si83": [1.27, 9.93, 10.63], "Si84": [4.96, 1.43, 6.0], "Si85": [6.85, 9.4, 3.58], "Si86": [3.91, 3.59, 10.72], "Si87": [3.82, 10.33, 7.02], "Si88": [7.53, 2.85, 6.39], "Si89": [4.01, 2.37, 2.79], "Si90": [1.83, 7.37, 9.63], "Si91": [4.12, 6.09, 8.93], "Si92": [8.19, 5.49, 5.26], "Si93": [9.91, 10.19, 8.44], "Si94": [7.82, 0.76, 1.75], "Si95": [9.74, 8.76, 4.12], "Si96": [0.96, 9.08, 2.88], "Si97": [5.79, 8.5, 8.45], "Si98": [8.3, 4.97, 2.28], "Si99": [8.69, 7.56, 1.66], "Si100": [5.88, 3.93, 8.82], "Si101": [3.5, 6.02, 0.91], "Si102": [1.57, 5.78, 7.13], "Si103": [6.31, 3.32, 1.07], "Si104": [1.55, 1.88, 10.25], "Si105": [3.93, 7.98, 2.88], "Si106": [10.0, 7.32, 6.88], "Si107": [7.79, 9.88, 10.4], "Si108": [1.26, 0.34, 7.84], "Si109": [10.73, 6.05, 3.49], "H110": [1.11, 5.06, 3.79]}}, "gap_in_hse06_ev": 4.78, "gap_in_r2scan_ev": 3.81, "levels": [{"charges": "+2/+1", "above_valence_edge_in_hse06_ev": 1.46, "below_conduction_edge_in_hse06_ev": 3.32, "above_valence_edge_in_r2scan_ev": 0.75, "notes_on_hse06": ["Here the spin changes on the atoms beside the H, and hardly on the H itself."]}, {"charges": "+1/0", "above_valence_edge_in_hse06_ev": 2.2, "below_conduction_edge_in_hse06_ev": 2.58, "above_valence_edge_in_r2scan_ev": 1.63, "notes_on_hse06": ["Here the spin changes on the atoms beside the H, and hardly on the H itself."]}, {"charges": "0/−1", "above_valence_edge_in_hse06_ev": 4.07, "below_conduction_edge_in_hse06_ev": 0.71, "above_valence_edge_in_r2scan_ev": 3.36, "notes_on_hse06": ["Here the spin changes on the atoms beside the H, and hardly on the H itself."]}], "vertical_levels": [{"from_charge": "+2", "to_charge": "+1", "above_valence_edge_in_hse06_ev": 3.42, "below_conduction_edge_in_hse06_ev": 1.36}, {"from_charge": "+1", "to_charge": "+2", "above_valence_edge_in_hse06_ev": -0.36, "below_conduction_edge_in_hse06_ev": 5.14, "notes_on_hse06": ["Here it lies within the valence band."]}, {"from_charge": "+1", "to_charge": "0", "above_valence_edge_in_hse06_ev": 3.35, "below_conduction_edge_in_hse06_ev": 1.43}, {"from_charge": "0", "to_charge": "+1", "above_valence_edge_in_hse06_ev": 0.99, "below_conduction_edge_in_hse06_ev": 3.79}, {"from_charge": "−1", "to_charge": "0", "above_valence_edge_in_hse06_ev": 2.61, "below_conduction_edge_in_hse06_ev": 2.16}], "u_by_charge_in_hse06_ev": {"+1": 0.74, "0": 1.87}, "states_in_hse06": [{"charge": "+2", "unpaired_electrons": 0, "lowest_of_the_charges_tried_at_fermi_levels": "below 1.46 eV", "formation_energy_in_hse06_ev": -0.04, "formation_energy_in_r2scan_ev": 1.43, "correction_included_in_hse06_ev": 0.92, "bonds_of_the_added_H": "Si at 1.49 Å", "unpaired_electrons_tried_in_either_method": [0], "starts": {"HSE06": 1, "r²SCAN": 8}, "largest_force_ev_per_angstrom": 0.017, "relaxed_positions_of_atoms_that_moved_over_0.15_angstrom": {"N11": [10.02, 6.54, 1.77], "N26": [0.29, 1.87, 4.37], "N30": [4.84, 4.92, 4.72], "N38": [3.64, 0.77, 2.57], "N42": [2.74, 3.44, 3.6], "O65": [3.73, 5.15, 2.19], "Si76": [6.08, 3.91, 4.06], "Si79": [3.47, 5.22, 3.77], "Si82": [1.17, 2.93, 3.45], "Si109": [10.52, 6.16, 3.36], "H110": [0.79, 5.33, 3.4]}}, {"charge": "+1", "unpaired_electrons": 1, "carriers": "on or beside the defect", "lowest_of_the_charges_tried_at_fermi_levels": "above 1.46 eV and below 2.20 eV", "formation_energy_in_hse06_ev": 1.42, "formation_energy_in_r2scan_ev": 2.18, "correction_included_in_hse06_ev": 0.2, "bonds_of_the_added_H": "Si at 1.49 Å", "atoms_with_most_spin": [{"atom": "Si109", "spin": 0.56, "from_the_added_atom_angstrom": 2.4, "bonds": "N at 1.73, N at 1.73, N at 1.74 Å"}], "unpaired_electrons_tried_in_either_method": [1], "starts": {"HSE06": 1, "r²SCAN": 13}, "largest_force_ev_per_angstrom": 0.035, "relaxed_positions_of_atoms_that_moved_over_0.15_angstrom": {"N11": [9.98, 6.57, 1.74], "N26": [0.32, 1.82, 4.4], "N30": [4.83, 4.93, 4.73], "N34": [4.33, 7.54, 1.31], "N38": [3.64, 0.77, 2.58], "N42": [2.72, 3.5, 3.53], "O51": [0.32, 3.35, 2.21], "O65": [3.92, 5.18, 2.17], "Si79": [3.48, 5.17, 3.72], "Si82": [1.02, 3.24, 3.7], "Si99": [8.55, 7.58, 1.57], "Si109": [10.55, 6.12, 3.31], "H110": [0.59, 4.39, 4.55]}}, {"charge": "0", "unpaired_electrons": 0, "carriers": "on or beside the defect", "lowest_of_the_charges_tried_at_fermi_levels": "above 2.20 eV and below 4.07 eV", "formation_energy_in_hse06_ev": 3.62, "formation_energy_in_r2scan_ev": 3.81, "bonds_of_the_added_H": "Si at 1.47 Å", "unpaired_electrons_tried_in_either_method": [0, 2], "starts": {"HSE06": 1, "r²SCAN": 16}, "largest_force_ev_per_angstrom": 0.02, "relaxed_positions_of_atoms_that_moved_over_0.15_angstrom": {"N11": [9.98, 6.57, 1.75], "N26": [0.32, 1.76, 4.4], "N30": [4.79, 4.93, 4.7], "N38": [3.66, 0.78, 2.56], "N42": [2.71, 3.45, 3.57], "O51": [0.33, 3.26, 2.23], "O65": [3.8, 5.17, 2.18], "Si79": [3.38, 5.18, 3.73], "Si82": [1.0, 3.21, 3.74], "Si109": [10.79, 6.02, 3.3], "H110": [0.56, 4.18, 4.75]}}, {"charge": "−1", "unpaired_electrons": 1, "carriers": "on or beside the defect", "lowest_of_the_charges_tried_at_fermi_levels": "above 4.07 eV", "formation_energy_in_hse06_ev": 7.69, "formation_energy_in_r2scan_ev": 7.18, "correction_included_in_hse06_ev": 0.3, "bonds_of_the_added_H": "Si at 1.45 Å", "atoms_with_most_spin": [{"atom": "Si82", "spin": 0.37, "from_the_added_atom_angstrom": 2.5, "bonds": "O at 1.68, N at 1.72, N at 1.81 Å"}, {"atom": "Si109", "spin": 0.23, "from_the_added_atom_angstrom": 2.4, "bonds": "N at 1.81, N at 1.84, N at 1.85 Å"}], "unpaired_electrons_tried_in_either_method": [1], "starts": {"HSE06": 1, "r²SCAN": 16}, "largest_force_ev_per_angstrom": 0.051, "relaxed_positions_of_atoms_that_moved_over_0.15_angstrom": {"N11": [9.96, 6.55, 1.75], "N20": [6.19, 9.49, 9.86], "N34": [4.38, 7.55, 1.25], "N38": [3.69, 0.78, 2.5], "N41": [5.17, 9.27, 3.28], "N42": [2.67, 3.39, 3.53], "O46": [2.74, 5.09, 6.36], "O53": [3.57, 7.06, 3.88], "O65": [3.68, 5.25, 2.24], "Si67": [4.85, 8.81, 10.72], "Si79": [3.28, 5.29, 3.82], "Si82": [0.95, 3.42, 3.62], "Si89": [3.9, 2.48, 2.8], "Si105": [4.01, 8.12, 2.81], "Si109": [10.72, 5.9, 3.3], "H110": [1.94, 5.57, 4.28]}}], "notes_on_the_results": {"warnings": ["In Si₃N₄, in both HSE06 and r²SCAN, a longer search lowered a few sites of defects in place of N by 2 eV or more, as the network rebonded about them, so these formation energies are the least settled."]}}